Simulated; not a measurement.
{"material": "amorphous Si₇₁B₂₁Ca₈ oxide", "nominal_atomic_percent": {"B": 7.46, "Ca": 2.84, "O": 64.48, "Si": 25.22}, "how_its_cells_were_made": "The learned potential PET-MAD-S 1.6 cooled 6 melts of about 101 atoms (starting temperature 4400 to 4500 K) at 120 K/ps, with its pressure corrected to DFT's, to 45% of their starting temperature, and then to 300 K in a few ps. VASP, in r²SCAN+rVV10 without spin, then relaxed each glass's atoms and volume at 0 K. Springs kept the hot anions from pairing. So fast a quench leaves more disorder than a real glass has, and the composition may really crystallise or unmix.", "cell": "Number 4 of 6. One cell's values scatter about the glass's.", "atoms_in_the_cell": {"B": 8, "Ca": 2, "O": 64, "Si": 25}, "structure": {"method": "A learned potential's quench, last relaxed in r²SCAN+rVV10 by our DFT code.", "cubic_cell_side_angstrom": 11.101, "positions_angstrom": {"B": [[1.56, 9.43, 6.75], [0.27, 10.06, 9.8], [0.96, 0.09, 2.82], [5.78, 7.85, 0.15], [9.65, 9.74, 4.27], [10.89, 10.71, 7.59], [6.55, 7.3, 4.35], [3.2, 2.47, 6.93]], "Ca": [[10.09, 1.08, 10.76], [9.87, 8.53, 1.16]], "O": [[8.28, 8.04, 7.62], [5.77, 8.14, 6.97], [8.09, 2.48, 4.72], [9.11, 9.56, 3.01], [3.41, 8.35, 2.91], [1.52, 10.07, 3.37], [1.98, 3.07, 1.24], [7.41, 10.27, 8.81], [2.74, 9.65, 7.36], [7.32, 6.83, 5.39], [6.01, 8.58, 4.39], [10.98, 11.04, 1.94], [9.57, 10.47, 7.44], [0.11, 4.3, 7.24], [10.02, 8.73, 5.09], [2.84, 7.34, 10.56], [1.49, 9.47, 10.01], [4.09, 5.4, 4.35], [1.3, 5.25, 11.03], [8.75, 4.59, 6.59], [6.06, 3.88, 3.91], [4.78, 4.91, 1.82], [1.19, 8.16, 6.35], [10.56, 6.24, 5.6], [7.37, 10.03, 6.16], [7.74, 3.57, 8.83], [3.85, 4.98, 10.42], [7.86, 1.98, 10.86], [4.79, 10.58, 8.72], [2.15, 3.73, 3.78], [0.96, 7.54, 3.83], [4.81, 10.64, 2.77], [5.61, 8.46, 1.38], [6.32, 1.53, 1.95], [0.27, 11.09, 8.83], [5.9, 6.5, 0.04], [9.28, 6.57, 1.54], [2.19, 5.19, 6.04], [6.24, 6.49, 3.31], [3.42, 9.66, 0.69], [6.75, 5.73, 7.71], [8.55, 4.29, 2.8], [0.66, 10.46, 6.58], [5.89, 8.59, 10.11], [2.43, 3.21, 7.79], [3.46, 1.18, 7.24], [6.19, 11.05, 10.96], [3.67, 3.05, 5.76], [0.1, 2.85, 10.52], [9.56, 1.88, 2.72], [8.47, 0.11, 1.34], [2.04, 5.7, 8.6], [6.09, 3.88, 10.89], [6.43, 3.3, 6.51], [1.25, 8.36, 1.35], [8.64, 4.47, 0.11], [10.35, 3.73, 4.7], [9.84, 11.1, 4.39], [3.87, 2.02, 2.7], [4.75, 10.38, 6.02], [10.27, 9.83, 10.48], [1.42, 1.3, 3.15], [10.78, 4.31, 1.63], [5.72, 1.41, 4.51]], "Si": [[6.53, 2.76, 4.96], [0.73, 3.82, 0.49], [5.15, 1.12, 3.02], [4.38, 9.31, 1.99], [3.04, 4.35, 4.97], [5.32, 5.17, 3.32], [3.92, 10.75, 7.36], [9.31, 5.01, 1.52], [7.6, 3.55, 10.44], [9.19, 3.11, 3.71], [9.5, 0.22, 2.72], [1.67, 4.61, 7.47], [2.26, 8.7, 0.07], [7.06, 7.13, 6.98], [7.41, 4.26, 7.41], [6.03, 10.13, 9.64], [0.12, 7.65, 5.24], [7.16, 0.88, 0.76], [5.15, 5.09, 0.26], [5.93, 9.32, 5.84], [8.19, 9.68, 7.52], [1.8, 8.54, 2.91], [10.24, 4.7, 6.0], [2.49, 5.8, 10.14], [2.35, 2.55, 2.7]]}}, "density": {"method": "The volume that VASP's r²SCAN+rVV10 gave after the learned potential's quench.", "known_error": "It was 4% from the measured density (root mean square) in 45 oxide glasses and dense films.", "g_per_cm3": 2.3}, "thermal_conductivity": {"method": "Calculated by the harmonic theory of Allen and Feldman, in r²SCAN+rVV10 without spin, by our plane-wave PAW DFT code. That relaxed the cell's atoms again at its volume, to 0.003 eV/Å, and found its force constants by perturbation theory, at 500 eV and Γ. They were interpolated to 4×4×4 wavevectors, with the long-ranged forces of the Born charges. A mode's diffusivity sums its couplings to the others by the heat flux, and we gave that sum's delta function a Gaussian's standard deviation of 1.6 meV, which is four spacings of the lower half of the modes. The modes have Bose–Einstein statistics, and the structure is frozen at every temperature. Anharmonicity, the long free paths of sound waves, any electrons' heat and a film's interfaces are left out.", "known_error": "It usually reads low, and it failed its check on films. For about 55 bulk oxide glasses at room temperature, it gave a median 0.8 of the measured value, and 0.65 to 1.1 for eight in ten. About a quarter of those were measured as diffusivities, which we multiplied by our own heat capacities. For 19 oxide and nitride films the median was 0.8 too, but that range was 0.5 to 1.6, and it predicted the changes between one laboratory's films no better than assuming none. In–Zn and In–Ga–Zn oxides read 0.45 to 0.75, and no oxide of Hf or Zr could be checked. Other temperatures are nearly unchecked, and the cold values can be much lower still, as Si₃N₄'s was at 100 K.", "at_300_k_w_per_m_k": 0.85, "along_x_y_and_z_at_300_k_w_per_m_k": [0.804, 0.879, 0.867], "by_temperature_w_per_m_k": {"100 K": 0.431, "150 K": 0.592, "200 K": 0.705, "250 K": 0.787, "300 K": 0.85, "400 K": 0.938, "500 K": 0.993, "600 K": 1.03}}, "dielectric_response": {"method": "Perturbation theory in r²SCAN+rVV10 by our DFT code, on a shifted 2×2×2 mesh, with the ions' part from the harmonic modes at Γ. One soft mode can dominate that part in a cell.", "known_error": "These weren't themselves checked against measurements. In 356 oxide cells both constants were a median 2% above those of a method in VASP, whose static constant erred by about 25% against measured oxides. That one was 1.6 to 1.8 times too high for five of nine films with much La or Zr, and only 0.4 to 0.6 of the four highest measured constants, those of Nb₂O₅, SrTa₂O₆, LaLuO₃ and a bismuth borate.", "electronic_dielectric_constant": 2.24, "static_dielectric_constant": 4.42, "mean_born_charges_e": {"B": 2.16, "Ca": 2.29, "O": -1.61, "Si": 3.25}}, "run_times": ["r²SCAN+rVV10 relaxation, perturbation theory with a field and Allen–Feldman sums in our DFT code (99 atoms): 374 s on 16 vCPUs (AMD EPYC)."]}